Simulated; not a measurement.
{"formula": "MgZnTe2", "space_group": "Cm", "property": "Seebeck coefficient against doping and temperature", "of": {"carriers": "holes"}, "method": {"name": "Boltzmann equation at a constant relaxation time, on r²SCAN's bands with spin–orbit coupling and without rVV10", "program": "The DFT code and BoltzTraP2 26.3.1", "known_error": "In our only tests with gaps over 1 eV in r²SCAN, on three oxides and TiCoSb, whose gaps reach 2.2 eV, it fell short of all 14 measured coefficients, typically by a third."}, "notes": ["BoltzTraP2 interpolated the bands from 210 k-points that symmetry leaves distinct, and misses further points near the edges by about 1 meV.", "Each mass is that of one parabolic band with as many holes and the same conductivity or Seebeck coefficient.", "The values without an axis are for grains of all orientations side by side. In so low a symmetry the axes are the conductivity's principal ones, which are found anew at each doping and temperature.", "While one sign of carrier conducts, the coefficient depends on how the relaxation time changes with energy, and not on its length. The second set of values has scattering in proportion to the density of states, which in doped crystals missed measurements by more, nearly always falling short, and sometimes had the wrong sign.", "The highest power factor is sought among the dopings of 10¹⁷ to 10²¹ per cm³ that give the coefficient the carriers' own sign, and leave the Fermi level within 0.5 eV of the gap.", "Doping only moves the Fermi level in the static crystal's bands, which is crude at 10²¹ per cm³. Phonon drag and polarons are left out, and whether the crystal can be so doped or so heated isn't calculated.", "The remaining notes are on the crystal's structure and ground state.", "The gap in r²SCAN+rVV10 is typically 20 to 30% too narrow, by our tests.", "With spin–orbit coupling a gap in r²SCAN+rVV10 is usually too narrow, so it needn't be nearer the real one than the gap without."], "caution": "The crystal's structure or ground state is in some doubt; see the notes after the results.", "values": {"net_doping_per_cm3": [1e+18, 1e+19, 1e+20, 1e+21], "seebeck_coefficient_microvolt_per_K": {"300 K": [475, 287, 136, 37], "600 K": [595, 399, 214, 71], "900 K": [654, 457, 264, 99]}, "seebeck_coefficient_with_scattering_by_density_of_states_microvolt_per_K": {"300 K": [369, 188, 83, 18], "600 K": [508, 314, 150, 36], "900 K": [579, 383, 199, 54]}, "seebeck_coefficient_by_axis_microvolt_per_K": {"best conducting": {"300 K": [454, 266, 125, 38], "600 K": [582, 386, 206, 75], "900 K": [650, 452, 262, 106]}, "second": {"300 K": [473, 286, 140, 37], "600 K": [598, 402, 220, 70], "900 K": [660, 462, 268, 97]}, "third": {"300 K": [520, 326, 144, 36], "600 K": [609, 411, 216, 67], "900 K": [654, 456, 262, 92]}}, "conductivity_over_relaxation_time_1e18_per_ohm_m_s": {"300 K": [0.036, 0.35, 3.2, 28], "600 K": [0.032, 0.32, 3.1, 28], "900 K": [0.03, 0.3, 3.0, 27]}, "conductivity_over_relaxation_time_by_axis_1e18_per_ohm_m_s": {"best conducting": {"300 K": [0.048, 0.45, 3.6, 30], "600 K": [0.037, 0.37, 3.4, 30], "900 K": [0.034, 0.33, 3.2, 29]}, "second": {"300 K": [0.034, 0.33, 3.1, 29], "600 K": [0.031, 0.31, 3.0, 28], "900 K": [0.03, 0.3, 3.0, 27]}, "third": {"300 K": [0.025, 0.26, 2.9, 26], "600 K": [0.028, 0.28, 2.9, 25], "900 K": [0.028, 0.28, 2.7, 24]}}, "fermi_level_below_the_valence_band_top_eV": {"300 K": [-0.07, -0.01, 0.08, 0.31], "600 K": [-0.21, -0.09, 0.05, 0.3], "900 K": [-0.38, -0.2, -0.01, 0.28]}, "conductivity_mass_in_electron_masses": {"300 K": [0.79, 0.81, 0.89, 0.99], "600 K": [0.88, 0.88, 0.91, 1.0], "900 K": [0.93, 0.93, 0.95, 1.1]}, "seebeck_mass_in_electron_masses": {"300 K": [0.87, 0.92, 1.1, 1.2], "600 K": [1.1, 1.1, 1.2, 1.2], "900 K": [1.2, 1.2, 1.2, 1.2]}, "highest_power_factor_over_relaxation_time_1e10_W_per_m_K2_s": {"300 K": 6.0, "600 K": 17, "900 K": 29}, "doping_at_that_power_factor_per_cm3": {"300 K": 2e+20, "600 K": 3e+20, "900 K": 5e+20}, "seebeck_coefficient_at_that_power_factor_microvolt_per_K": {"300 K": 112, "600 K": 133, "900 K": 145}, "gap_of_these_bands_eV": 1.88}, "structure": {"cell": {"a": 16.352, "b": 4.411, "c": 7.682, "beta": 117.47}, "sites": [["Mg", "2a", 0, 0, 0], ["Mg", "2a", 0.2435, 0, 0.9087], ["Zn", "2a", 0.4933, 0, 0.4899], ["Zn", "2a", 0.7493, 0, 0.4176], ["Te", "2a", 0.0528, 0, 0.7055], ["Te", "2a", 0.3096, 0, 0.3157], ["Te", "2a", 0.5658, 0, 0.2431], ["Te", "2a", 0.8096, 0, 0.8002]], "relaxed_in": "r²SCAN+rVV10", "starting_structure": "a calculated one from the Alexandria database"}, "ground_state": {"method": "r²SCAN+rVV10", "program": "dft", "energy_above_hull_meV_per_atom": 23, "magnetic_order": "none"}, "notes_on_the_results": {"notes": ["The bands have a gap of 1.88 eV, against a gap of 2.13 eV without spin–orbit coupling.", "Within 0.3 eV of their top, the valence bands have maxima at Γ (one valley) and at Γ (one valley, 0.06 eV lower).", "The remaining notes are on the crystal's structure and ground state.", "Another structure of this formula, one from Alexandria in space group I-42d, lies 7 meV per atom below the crystal."]}, "run_times": {"this_property": ["r²SCAN single point, 2 runs (8 atoms): 9 s (45 k-points) and 22 s (160 k-points) on 4 vCPUs (AMD EPYC).", "r²SCAN single point with band energies, 2 runs (8 atoms, 45 k-points): 9 s (bands at 5 k-points) and 33 s (bands at 92 k-points) on 4 vCPUs (AMD EPYC).", "r²SCAN+SOC single point with band energies, 4 runs (8 atoms, 45 k-points): from 19 s (bands at 50 k-points) to 34 s (bands at 109 k-points) on 16 vCPUs, summing to 97 s.", "BoltzTraP2, band interpolation and Boltzmann transport (8 atoms, 14 bands, 210 irreducible k-points): 14 s on 4 vCPUs (Intel Xeon).", "BoltzTraP2, band interpolation and search for valleys (8 atoms, 14 bands, 210 irreducible k-points): 9 s on 4 vCPUs (Intel Xeon).", "Together these used 32 vCPU-minutes."]}}